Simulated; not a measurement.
{"series": "2 F at the O vacancy of amorphous InGaZnO₄ in a stack of amorphous SiO₂ on amorphous InGaZnO₄ (model 2), by its depth at interface 1, amorphous InGaZnO₄ under amorphous SiO₂", "what_changes": "its depth, and with it the local bonds and strain, which differ from site to site", "about": "These values are gathered from the members' own records, and the series may have further members that aren't given here. A pair of members is compared in the methods that have both. The methods disagree on it if two put it in opposite orders, each by more than any stated margin, and it's otherwise too close to tell if one is within that margin. Signs are counted likewise. A percentage is null where the mean size is within the margin. Agreement between methods doesn't show that they're right.", "quantities": [{"quantity": "the binding energy against the free atoms or radicals, in eV, with the Fermi level at mid-gap in amorphous InGaZnO₄", "methods_and_checks": ["Plane-wave PAW DFT, with waves that fade out about a cutoff of 510 eV and end at 561, the one k-point (¼, ¼, ¼) and 0.01 eV of Gaussian smearing. The meta-GGA r²SCAN and the screened hybrid HSE06 each relaxed all the atoms, at a fixed lattice. The learned potential PET-MAD proposed the forms. Each defect is in its lowest held charge, and a group such as OH is whole unless a note says otherwise. A layer's band edges are calculated apart, in the same functional on a k-mesh, and lined up by the potential at its inner atoms. They are the bulk material's, and lack a thin layer's confinement, though a monolayer's are those of the lone sheet. A crystal's have r²SCAN's shift from spin–orbit coupling, which nothing else has, and a glass's lie in the tails of its bands. Against 10 measured activation energies of H₂'s reaction with dangling bonds and of the H's loss, with zero-point terms, HSE06 was 0.35 eV off on average (16% of their size). That missed our marks, but beat predicting no change between like cases. The others' mean misses were: HISS 0.36 eV (17%), r²SCAN 0.39 eV (18%). At the Si and Ge of a channel, its barriers counted from H₂ in the gas were on average 0.33 eV too low (21%), and its energies to free an H atom 0.48 eV too high (18%). Some of the measured barriers count from H₂ dissolved in the oxide, which could move that first error by 0.1 eV (6%) either way. Those are all in Si, SiGe, SiC or SiO₂, and no other material's, passivant's or step's energy was checked. r²SCAN's anharmonic X–H stretches were on average 2.6% from 12 measured ones, some of them on free surfaces. That failed our check, as it did no better between like cases than predicting no change. Against 10 measured levels of dangling bonds at Si and SiC under SiO₂, HSE06 was 0.58 eV off on average (28% of the gap). That failed our check, as it did no better between like cases than predicting no change. On Si its +1/0 levels were on average 0.31 eV too low (28%), and its 0/−1 levels 0.13 eV too high (12%). On SiC those of a C adatom over a second-layer C, which may not be the measured centre, were 2.01 eV too high (62%). Against 46 measured levels of main-group defects in bulk crystals, placed in the middle of such stacks' channels, HSE06 gave a value for 43, and was 0.13 eV off on average (7% of the gap). That missed our marks, but beat predicting no change between like cases. Against 24 measured levels of transition metals placed likewise, HSE06 was 0.18 eV off on average (13% of the gap). That passed our check. Against 9 measured levels in insulators, which are less surely assigned, HSE06 gave a value for 7, and was 0.54 eV off on average (8% of the insulator's calculated gap), mostly too low. That missed our marks, but beat predicting no change between like cases. Against 36 measured valence offsets at insulators, HSE06 was 0.73 eV off on average (36% of their size), mostly too low. That missed our marks, but beat predicting no change between like cases. HSE06's isotropic hyperfine couplings were a median of 22% from 9 measured ones. That missed our marks, but beat predicting no change between like cases. For amorphous SiO₂ on amorphous InGaZnO₄ (model 2), the HSE06 barrier for holes from amorphous InGaZnO₄ into amorphous SiO₂, as a mean over its interfaces, is 0.48 eV (30%) under one laboratory's measurement."], "members": [{"member": "at a depth of 1.2 Å (O76, which was bonded to two Zn and one In)", "note": "At mid-gap HSE06 has the charge +2 when bare, and 0 with the passivant. Bare: In HSE06's charge +2 every held start rebonded, so that the defect left the site at which it was made, or spread into the glass. A level to a charge that stayed includes that rearrangement, which needn't be undone when the carrier returns. Bare: In r²SCAN charge +2 lies 0.60 eV lower, by its relaxation alone, once the defect has moved to a site nearby, which r²SCAN's values leave out and the other functionals' include. So its levels and U with that charge don't compare with theirs. Bare: In charge +2 the atoms ended in different forms in HSE06 and r²SCAN, so part of their difference is one of structure. ", "r²SCAN": 8.35}, {"member": "at a depth of 2.3 Å (O106, which was bonded to one Ga, one In and one Zn)", "note": "At mid-gap HSE06 has the charge +2 when bare, and 0 with the passivant. Bare: In HSE06's charge +2 the atoms that have moved or rebonded reach nearly or right across the cell, so that form may need its own periodic images. Bare: In HSE06's charge +2 every held start rebonded, so that the defect left the site at which it was made, or spread into the glass. A level to a charge that stayed includes that rearrangement, which needn't be undone when the carrier returns. Bare: In HSE06 these atoms have left their sites in the clean stack, by up to 3.5 Å: in charge 0, Ga19 and Zn44. The energies and levels of such a charge include that rearrangement. Bare: In charge 0 the atoms ended in different forms in HSE06 and r²SCAN, so part of their difference is one of structure.", "HSE06": 6.04, "HISS": 6.17, "r²SCAN": 7.6}, {"member": "at a depth of 3.2 Å (O131, which was bonded to two Ga and one Zn)", "note": "At mid-gap HSE06 has the charge +2 when bare, and 0 with the passivant. Bare: In HSE06's charge +2, +1 and 0 the atoms that have moved or rebonded reach nearly or right across the cell, so that form may need its own periodic images. Bare: In r²SCAN charge +2 lies 1.48 eV lower, by its relaxation alone, once the defect has moved to a site nearby, which isn't counted here. Bare: In charge +2 and 0 the atoms ended in different forms in HSE06 and r²SCAN, so part of their difference is one of structure. With the passivant: In HSE06 these atoms have left their sites in the clean stack, by up to 1.8 Å: in charge 0, O120. The energies and levels of such a charge include that rearrangement.", "HSE06": 7.91, "HISS": 8.16, "r²SCAN": 9.03}, {"member": "at a depth of 6.6 Å (O110, which was bonded to three Ga and one In)", "note": "At mid-gap HSE06 has the charge +2 when bare, and 0 with the passivant. Bare: In r²SCAN charge +2 lies 0.90 eV lower, by its relaxation alone, once the defect has moved to a site nearby, which isn't counted here. Bare: In charge +2 and 0 the atoms ended in different forms in HSE06 and r²SCAN, so part of their difference is one of structure. ", "HSE06": 8.0, "HISS": 8.23, "r²SCAN": 9.11}]}, {"quantity": "the energy that passivation takes up, in eV, with atoms exchanged with their elements and the Fermi level at mid-gap in amorphous InGaZnO₄", "methods_and_checks": ["Plane-wave PAW DFT, with waves that fade out about a cutoff of 510 eV and end at 561, the one k-point (¼, ¼, ¼) and 0.01 eV of Gaussian smearing. The meta-GGA r²SCAN and the screened hybrid HSE06 each relaxed all the atoms, at a fixed lattice. The learned potential PET-MAD proposed the forms. Each defect is in its lowest held charge, and a group such as OH is whole unless a note says otherwise. A layer's band edges are calculated apart, in the same functional on a k-mesh, and lined up by the potential at its inner atoms. They are the bulk material's, and lack a thin layer's confinement, though a monolayer's are those of the lone sheet. A crystal's have r²SCAN's shift from spin–orbit coupling, which nothing else has, and a glass's lie in the tails of its bands. Against 10 measured activation energies of H₂'s reaction with dangling bonds and of the H's loss, with zero-point terms, HSE06 was 0.35 eV off on average (16% of their size). That missed our marks, but beat predicting no change between like cases. The others' mean misses were: HISS 0.36 eV (17%), r²SCAN 0.39 eV (18%). At the Si and Ge of a channel, its barriers counted from H₂ in the gas were on average 0.33 eV too low (21%), and its energies to free an H atom 0.48 eV too high (18%). Some of the measured barriers count from H₂ dissolved in the oxide, which could move that first error by 0.1 eV (6%) either way. Those are all in Si, SiGe, SiC or SiO₂, and no other material's, passivant's or step's energy was checked. r²SCAN's anharmonic X–H stretches were on average 2.6% from 12 measured ones, some of them on free surfaces. That failed our check, as it did no better between like cases than predicting no change. Against 10 measured levels of dangling bonds at Si and SiC under SiO₂, HSE06 was 0.58 eV off on average (28% of the gap). That failed our check, as it did no better between like cases than predicting no change. On Si its +1/0 levels were on average 0.31 eV too low (28%), and its 0/−1 levels 0.13 eV too high (12%). On SiC those of a C adatom over a second-layer C, which may not be the measured centre, were 2.01 eV too high (62%). Against 46 measured levels of main-group defects in bulk crystals, placed in the middle of such stacks' channels, HSE06 gave a value for 43, and was 0.13 eV off on average (7% of the gap). That missed our marks, but beat predicting no change between like cases. Against 24 measured levels of transition metals placed likewise, HSE06 was 0.18 eV off on average (13% of the gap). That passed our check. Against 9 measured levels in insulators, which are less surely assigned, HSE06 gave a value for 7, and was 0.54 eV off on average (8% of the insulator's calculated gap), mostly too low. That missed our marks, but beat predicting no change between like cases. Against 36 measured valence offsets at insulators, HSE06 was 0.73 eV off on average (36% of their size), mostly too low. That missed our marks, but beat predicting no change between like cases. HSE06's isotropic hyperfine couplings were a median of 22% from 9 measured ones. That missed our marks, but beat predicting no change between like cases. For amorphous SiO₂ on amorphous InGaZnO₄ (model 2), the HSE06 barrier for holes from amorphous InGaZnO₄ into amorphous SiO₂, as a mean over its interfaces, is 0.48 eV (30%) under one laboratory's measurement."], "members": [{"member": "at a depth of 1.2 Å (O76, which was bonded to two Zn and one In)", "note": "At mid-gap HSE06 has the charge +2 when bare, and 0 with the passivant. Bare: In HSE06's charge +2 every held start rebonded, so that the defect left the site at which it was made, or spread into the glass. A level to a charge that stayed includes that rearrangement, which needn't be undone when the carrier returns. Bare: In r²SCAN charge +2 lies 0.60 eV lower, by its relaxation alone, once the defect has moved to a site nearby, which r²SCAN's values leave out and the other functionals' include. So its levels and U with that charge don't compare with theirs. Bare: In charge +2 the atoms ended in different forms in HSE06 and r²SCAN, so part of their difference is one of structure. ", "r²SCAN": -6.64}, {"member": "at a depth of 2.3 Å (O106, which was bonded to one Ga, one In and one Zn)", "note": "At mid-gap HSE06 has the charge +2 when bare, and 0 with the passivant. Bare: In HSE06's charge +2 the atoms that have moved or rebonded reach nearly or right across the cell, so that form may need its own periodic images. Bare: In HSE06's charge +2 every held start rebonded, so that the defect left the site at which it was made, or spread into the glass. A level to a charge that stayed includes that rearrangement, which needn't be undone when the carrier returns. Bare: In HSE06 these atoms have left their sites in the clean stack, by up to 3.5 Å: in charge 0, Ga19 and Zn44. The energies and levels of such a charge include that rearrangement. Bare: In charge 0 the atoms ended in different forms in HSE06 and r²SCAN, so part of their difference is one of structure.", "HSE06": -4.49, "HISS": -4.88, "r²SCAN": -5.89}, {"member": "at a depth of 3.2 Å (O131, which was bonded to two Ga and one Zn)", "note": "At mid-gap HSE06 has the charge +2 when bare, and 0 with the passivant. Bare: In HSE06's charge +2, +1 and 0 the atoms that have moved or rebonded reach nearly or right across the cell, so that form may need its own periodic images. Bare: In r²SCAN charge +2 lies 1.48 eV lower, by its relaxation alone, once the defect has moved to a site nearby, which isn't counted here. Bare: In charge +2 and 0 the atoms ended in different forms in HSE06 and r²SCAN, so part of their difference is one of structure. With the passivant: In HSE06 these atoms have left their sites in the clean stack, by up to 1.8 Å: in charge 0, O120. The energies and levels of such a charge include that rearrangement.", "HSE06": -6.35, "HISS": -6.87, "r²SCAN": -7.32}, {"member": "at a depth of 6.6 Å (O110, which was bonded to three Ga and one In)", "note": "At mid-gap HSE06 has the charge +2 when bare, and 0 with the passivant. Bare: In r²SCAN charge +2 lies 0.90 eV lower, by its relaxation alone, once the defect has moved to a site nearby, which isn't counted here. Bare: In charge +2 and 0 the atoms ended in different forms in HSE06 and r²SCAN, so part of their difference is one of structure. ", "HSE06": -6.44, "HISS": -6.93, "r²SCAN": -7.4}]}]}